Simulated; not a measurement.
{"formula": "HoErY2N4", "space_group": "P2/m", "property": "effective masses", "method": {"name": "r²SCAN without spin–orbit coupling or phonons, as the bare bands' conductivity masses, averaged over each edge's carriers at 300 K", "program": "Our DFT code and BoltzTraP2 26.3.1"}, "notes": ["A carrier's mass is the harmonic mean over directions.", "The distance to the next band is the least at one k-point, among the states within 0.1 eV of the edge.", "Real 4f levels, which are left out, can lie within the gap, and then take the place of a band edge.", "Coordinates of k are in the reciprocal axes of the conventional cell.", "The remaining notes are on the crystal's structure and ground state.", "Ho and Er are calculated as trivalent, with their 4f electrons held in the core, so those moments and levels are left out. Their PAW files are pslibrary's, regenerated with an added f projector that was set by agreement with VASP."], "caution": "Some of these results are doubtful; see the notes after them.", "values": {"electron_mass_mₑ": 0.21, "electron_masses_by_direction_mₑ": {"along b": 0.2, "along [10−1]": 0.21, "along [101]": 0.22}, "electron_density_of_states_mass_mₑ": 0.6, "effective_density_of_conduction_states_at_300_K_per_cm3": 1.2e+19, "conduction_bottom_at": "zone-boundary point k = (0.5, 0.5, −0.5)", "distance_to_the_next_conduction_band_eV": 0.0, "hole_mass_mₑ": 0.51, "hole_masses_by_direction_mₑ": {"along b": 0.5, "across that direction": 0.52}, "hole_density_of_states_mass_mₑ": 1.2, "effective_density_of_valence_states_at_300_K_per_cm3": 3.4e+19, "valence_top_at": "Γ", "distance_to_the_next_valence_band_eV": 0.0}, "structure": {"cell": {"a": 5.959, "b": 3.44, "c": 5.96, "beta": 109.47}, "sites": [["Ho", "1a", 0, 0, 0], ["Er", "1e", 0.5, 0.5, 0], ["Y", "1f", 0, 0.5, 0.5], ["Y", "1g", 0.5, 0, 0.5], ["N", "2m", 0.2516, 0, 0.7529], ["N", "2n", 0.2498, 0.5, 0.2476]], "relaxed_in": "r²SCAN", "starting_structure": "a calculated one from the Alexandria database"}, "ground_state": {"method": "r²SCAN", "program": "our DFT code", "energy_above_hull_meV_per_atom": 3, "magnetic_order_without_4f_moments": "none"}, "notes_on_the_results": {"notes": ["The conduction band comes within 0.02 eV of its bottom at Γ too.", "Two bands meet at the conduction bottom, to within 5 meV.", "Three bands meet at the valence top, to within 5 meV.", "The gap of these bands, 0.51 eV, is well under HSE06's, 1.01, so a light band's mass is probably too light.", "The remaining notes are on the crystal's structure and ground state.", "At its size, the gap in r²SCAN is typically 20 to 40% too narrow, by our tests, and can be under half the real one."], "on_the_method": {"known_error": "These bands' gap is far from HSE06's, which our tests don't cover, and a light band's mass can then be off by a factor of two or more."}}, "run_times": {"this_property": ["Our DFT code, r²SCAN single point with band energies, 2 runs (8 atoms, 224 k-points): 17 s (bands at 1 k-point) and 18 s (bands at 126 k-points) on 4 vCPUs (Intel Xeon).", "Our DFT code, r²SCAN single point with band energies, 4 runs (8 atoms, 224 k-points): from 4 s (bands at 259 k-points) to 27 s (bands at 320 k-points) on 16 vCPUs, summing to 48 s.", "BoltzTraP2, band interpolation and Boltzmann transport (8 atoms, 7 bands, 632 irreducible k-points): 8 s on 4 vCPUs (AMD EPYC).", "Together these used 16 vCPU-minutes."]}}